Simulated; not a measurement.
{"formula": "NaErCl4", "space_group": "P2/c", "property": "electronic permittivity and Born charges", "method": {"name": "HSE06 perturbation theory, with the ions held, on the structure from r²SCAN+rVV10", "program": "our DFT code", "known_error": "In our tests of HSE06 on 19 crystals without moments, the electronic permittivity was typically 2% from the measured one, and at worst 35% too low, but no tested crystal had 4f in the core."}, "notes": ["The indices and the reflectance, at normal incidence, hold well below the gap and above the vibrations, and the polarisability is by Clausius and Mossotti's relation. A single permittivity is a mean over directions, and the single index and the reflectance follow from the mean electronic permittivity. The principal indices are listed lowest first, and the birefringence is their spread.", "Tensors have x along a and y in the plane of a and b, and a Born tensor is that of the atom at its site's listed position, with a row for each direction of the field. An element's sites are numbered in the structure's order.", "The structure's stability wasn't tested in HSE06.", "The remaining notes are on the crystal's structure and ground state.", "Er is calculated as trivalent, with its 4f electrons held in the core, so their moment and levels are left out. Its PAW file is pslibrary's, regenerated with an added f projector that was set by agreement with VASP.", "The gap in r²SCAN+rVV10 is usually too narrow, but the 4f levels that are left out, above all Pr's and Tb's, can really lie inside a wide gap, and make the real one narrower still."], "caution": "Some of these results are doubtful; see the notes after them.", "values": {"electronic_permittivity": 2.71, "refractive_index": 1.65, "principal_refractive_indices": [1.622, 1.65, 1.669], "birefringence": 0.047, "reflectance_below_the_gap": 0.06, "electronic_polarisability_Å3_per_formula_unit": 13.6, "electronic_permittivity_tensor": [[2.65, 0, 0.05], [0, 2.72, 0], [0.05, 0, 2.77]], "born_charges_e": [{"site": "Na", "mean": 1.23, "tensor": [[1.31, 0, -0.01], [0, 1.22, 0], [0.05, 0, 1.15]]}, {"site": "Er", "mean": 3.38, "tensor": [[2.96, 0, 0.24], [0, 3.43, 0], [0.2, 0, 3.73]]}, {"site": "Cl1", "mean": -1.15, "tensor": [[-1.16, -0.53, -0.35], [-0.58, -1.3, -0.3], [-0.37, -0.27, -0.99]]}, {"site": "Cl2", "mean": -1.15, "tensor": [[-0.97, -0.28, 0.23], [-0.27, -1.03, -0.35], [0.24, -0.4, -1.45]]}]}, "structure": {"cell": {"a": 6.23, "b": 7.557, "c": 6.673, "beta": 91.43}, "sites": [["Na", "2e", 0, 0.1447, 0.25], ["Er", "2f", 0.5, 0.6568, 0.25], ["Cl", "4g", 0.2476, 0.1209, 0.59], ["Cl", "4g", 0.2693, 0.3958, 0.0699]], "relaxed_in": "r²SCAN+rVV10", "starting_structure": "a calculated one from the Materials Project"}, "ground_state": {"method": "r²SCAN+rVV10", "program": "our DFT code", "energy_above_hull_meV_per_atom": 3, "magnetic_order_without_4f_moments": "none"}, "notes_on_the_results": {"notes": ["The field's k-mesh was a little too coarse. So HSE06's response is corrected by two thirds of the change that r²SCAN shows from that mesh to a converged one, since HSE06's electronic permittivity changed by about that share in our tests. Uncorrected, the mean electronic permittivity is 2.69."]}, "run_times": {"this_property": ["Our DFT code, HSE06 single point (12 atoms, 8 k-points): 29 s on 16 vCPUs (AMD EPYC).", "Our DFT code, HSE06 DFPT permittivity and Born charges with their ground state (12 atoms, 8 k-points): 6.6 min on 16 vCPUs (AMD EPYC).", "Our DFT code, r²SCAN DFPT permittivity and Born charges with their ground state (12 atoms, 8 k-points): 68 s on 4 vCPUs (AMD EPYC).", "Our DFT code, r²SCAN DFPT permittivity and Born charges with their ground state (12 atoms, 36 k-points, 4×4×4 k-mesh for the field's response in a reduced basis, 288-point k-mesh for the sum of the electric susceptibility): 91 s on 16 vCPUs (AMD EPYC).", "Together these used 2.4 vCPU-hours."]}}